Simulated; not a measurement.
{"formula": "SrNiO3", "space_group": "P6_3/mmc", "property": "phonon-limited carrier mobility", "of": {"carriers": "electrons"}, "method": {"name": "An attempt at the iterated Boltzmann equation with all phonons and electron–phonon matrix elements in PBEsol at the structure given, dipoles and quadrupoles included, on bands that our own script fitted to HSE06's, without spin–orbit coupling", "program": "ABINIT 10.8.3, and our DFT code for HSE06's bands", "known_error": "In our tests it found imaginary phonons in several crystals that exist at 300 K, among them halides of silver and thallium, and cubic perovskites."}, "notes": ["The remaining notes are on the crystal's structure and ground state.", "In a compound of low-spin Fe, Co or Ni without moments, the gap in r²SCAN+U can be too wide as well as too narrow."], "caution": "The crystal's structure or ground state is in some doubt; see the notes after the results.", "values": {"drift_mobility_300K_cm2_per_V_s": null}, "structure": {"cell": {"a": 5.379, "c": 4.734}, "sites": [["Sr", "2c", "1/3", "2/3", 0.25], ["Ni", "2a", 0, 0, 0], ["O", "6h", 0.8459, 0.6918, 0.25]], "relaxed_in": "r²SCAN+U (U = 2.4 eV on Ni)", "starting_structure": "a calculated one from the Materials Cloud three-dimensional crystals database, as copied in the data set Massive Atomic Diversity"}, "ground_state": {"method": "r²SCAN+U", "program": "our DFT code", "energy_above_hull_meV_per_atom": 17, "magnetic_order": "none"}, "notes_on_the_results": {"notes": ["No value is given, since the crystal has imaginary phonons in PBEsol at this structure, which wasn't relaxed in PBEsol. The crystal may distort, or be held by its atoms' own motion, or PBEsol may be wrong at this structure.", "The run's numbers follow all the same, and may be far off. Its mobility at 300 K came out at 5.2 cm²/(V s). The imaginary phonons, which reach about 9.1i meV, are left out of the scattering. Real phonons near zero energy scatter too strongly, since nothing here stiffens them as the atoms' own motion would at 300 K.", "The electrons lie in six valleys near k = (0.5, 0, 0.37) in the cell's reciprocal vectors. The band's next minimum is 0.18 eV further from the gap, in one valley at Γ. The valleys' places and number are PBEsol's.", "Averaged over the electrons at 300 K, their conductivity mass is 1.49 mₑ as a mean over directions and their density-of-states mass, for all the valleys together, 4.68 mₑ. The mobility and that conductivity mass imply that they lose their momentum every 4.4 fs.", "With PBEsol's gap widened by 2.42 eV to HSE06's, the electronic permittivity is 4.7 as a mean over directions. The highest phonon has 82 meV.", "With a third as many wavevectors for the carriers, the mobility is 80% lower, so the value isn't converged.", "The electrons are scattered so strongly that they may be trapped as polarons and hop. Their mobility would then be far lower than this.", "The remaining notes are on the crystal's structure and ground state.", "The crystal lies 17 meV per atom above another structure of this formula, one from our own calculations in space group Pnma."]}, "run_times": {"this_property": ["ABINIT, PBEsol search for band valleys with its ground state (10 atoms): 7.2 min on 32 vCPUs (AMD EPYC).", "ABINIT, PBEsol DFPT electron–phonon coupling with its ground state and iterative Boltzmann mobilities, completed despite an imaginary phonon (10 atoms, 36-point q-mesh, k-meshes up to 14×14×24 near the band edge): 10 h on 60 vCPUs (AMD EPYC)."]}}